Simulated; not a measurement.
{"formula": "Ba5SrO6", "space_group": "C2/m", "property": "point defect", "of": {"defect": "interstitial O"}, "method": {"name": "HSE06 supercell at one k-point, with the atoms held where r²SCAN left them after a search in PBEsol, and corrected for its size", "program": "VASP 6.6.1, with our DFT code for the band gap and the permittivities, and pydefect 0.10.1 for the correction", "known_error": "This sort of defect wasn't checked systematically, but donors' levels deeper than 0.1 eV were 0.3 eV from measured ones on average, and anion vacancies' 0.5 eV."}, "notes": ["Charges from 0 to −2 were calculated, in a supercell of 48 atoms whose images lie 10.3 Å apart. There, at one mean-value k-point, away from Γ, VASP relaxed nine defect structures with PBEsol, and then, with r²SCAN, the best at each charge that the defect held. A relaxation stops, often at its first step in the second functional, once it is predicted to gain under 4 meV more in the first or 8 meV in the second, and that gain is counted. One that runs out of steps may have up to 50 meV left. The size correction (after Kumagai and Oba) uses a static permittivity of 47 to 50 by axis.", "Only its likeliest places were calculated, so a lower one may have been missed. Only the nearest neighbours are listed, so longer bonds may be left out.", "The remaining notes are on the crystal's structure and ground state.", "The gap in r²SCAN is typically 20 to 30% too narrow, by our tests."], "caution": "Some of these results are doubtful; see the notes after them.", "structure": {"cell": {"a": 6.717, "b": 11.636, "c": 6.706, "beta": 109.49}, "sites": [["Ba", "2a", 0, 0, 0], ["Ba", "4g", 0, 0.3355, 0], ["Ba", "4h", 0, 0.1672, 0.5], ["Sr", "2d", 0, 0.5, 0.5], ["O", "4i", 0.2611, 0, 0.7452], ["O", "8j", 0.2415, 0.3398, 0.7439]], "relaxed_in": "r²SCAN", "starting_structure": "a calculated one from the Alexandria database"}, "values": {"host_band_gap_eV": 3.48, "stable_charges": [0, -2], "further_charges_may_be_stable": true, "transition_levels": [{"charges": "0/-2", "above_valence_band_eV": 2.27, "below_conduction_band_eV": 1.21}]}, "ground_state": {"method": "r²SCAN", "program": "our DFT code", "energy_above_hull_meV_per_atom": 13, "magnetic_order": "none"}, "notes_on_the_results": {"notes": ["VASP then ran HSE06 on three of the defect's structures and on the perfect cell, with the atoms held. Those are the states that were stable in r²SCAN or might become so, and the hybrid hasn't tested any other charge. The valence-band top is the perfect cell's highest level, moved by r²SCAN's step from its k-point to the true top, and the gap of 3.5 eV is HSE06's by our DFT code.", "As the Fermi level rises through the gap, the defect's charge goes from 0 to −2. (0/−2) lies 2.27 eV above the valence-band top and 1.21 eV below the conduction-band bottom. It takes more than one electron at once (negative U), and there the charge −1 lies 0.69 eV higher. No positive state was found to be stable in the gap.", "Counting from the valence-band top, the study from r²SCAN's energies, in the same gap, has (0/−2) at 2.21 eV.", "At a charge of −2, it has 4 Ba at 2.38 to 2.41 Å and 4 O at 2.84 to 2.90 Å. At a charge of 0, it has 1 O at 1.46 Å.", "At a charge of 0, HSE06 leaves a force of 1.1 eV/Å, net of any in the perfect cell, on an atom, so that state might gain up to some tenths of an eV by relaxing.", "No run was made at a positive charge, since the search stops where PBEsol shows no level of the defect's own for more holes, so such a state isn't ruled out.", "HSE06 often makes so wide a gap too narrow, by a few tenths of an eV or, in the widest, by over 2 eV, so levels may lie further from one edge or both than is given, and one just inside the true gap may be missed."]}, "run_times": {"this_property": ["Our DFT code, r²SCAN single point (12 atoms, 36 k-points): 8 s on 4 vCPUs (Intel Xeon 6975P-C).", "Our DFT code, HSE06 single point with band energies (12 atoms, 36 k-points, bands at 1 k-point): 40 s on 16 vCPUs (AMD EPYC).", "Our DFT code, r²SCAN single point with band energies (12 atoms, 100 k-points, bands at 4 k-points): 15 s on 4 vCPUs (Intel Xeon Platinum 8124M).", "Our DFT code, r²SCAN DFPT Γ-point phonons, permittivity and Born charges with their ground state (12 atoms, 4×4×4 k-mesh, further k-points of its own for the field's response): 95 s on 4 vCPUs (Intel Xeon 6975P-C).", "pydefect, finite-size charge corrections, 8 runs: 2 s each on 4 vCPUs (AMD EPYC), summing to 16 s.", "Its runs, timed or not, include those on the perfect crystal, and the semilocal search for the defect's structures."]}}